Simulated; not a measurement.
{"formula": "CsLi2I3", "space_group": "P-4m2", "property": "spin–orbit splittings at the band edges", "method": {"name": "r²SCAN with spin–orbit coupling", "program": "dft", "known_error": "In our tests on 11 semiconductors with no atom heavier than tellurium, r²SCAN's split-off energies were typically 5% under the measured ones (in Carrier and Wei, arXiv:cond-mat/0403409), while its gaps are usually too narrow, and its spin splittings have had only one test against measurement (Sakano et al., arXiv:1205.3005)."}, "notes": ["The bands, and so the gap, were made self-consistent with spin–orbit coupling, with no atom moved.", "Coordinates of k are in the reciprocal axes of the conventional cell.", "The remaining notes are on the crystal's structure and ground state.", "The gap of a halide in r²SCAN+rVV10 is typically 25 to 35% too narrow, by our tests.", "With spin–orbit coupling a gap in r²SCAN+rVV10 is usually too narrow, so it needn't be nearer the real one than the gap without."], "structure": {"cell": {"a": 4.529, "c": 10.781}, "sites": [["Cs", "1a", 0, 0, 0], ["Li", "2g", 0, 0.5, 0.356], ["I", "1d", 0, 0, 0.5], ["I", "2f", 0.5, 0.5, 0.2058]], "relaxed_in": "r²SCAN+rVV10", "starting_structure": "a calculated one from the Materials Project"}, "values": {"r²SCAN_gap_without_the_coupling_eV": 4.75, "r²SCAN_gap_with_the_coupling_eV": 4.47, "valence_top_at": "near k = (0.02, 0.02, 0)", "conduction_bottom_at": "Γ", "valence_spin_splitting_meV": 20, "valence_spin_splitting_coefficient_α_eV_Å": 0.23, "conduction_spin_splitting_meV": 0, "conduction_spin_splitting_coefficient_α_eV_Å": "under 0.05"}, "ground_state": {"method": "r²SCAN+rVV10", "program": "dft", "energy_above_hull_meV_per_atom": 5, "magnetic_order": "none"}, "notes_on_the_results": {"notes": ["Without the coupling, the valence edge at Γ has three levels within 84 meV. With it, the second pair of levels there lies 14 meV lower than the first, and the third 400 meV lower. The closest fit to one threefold level has a split-off energy of 387 meV. That doesn't count as a value, since without the coupling another level lies 488 meV lower, and the coupling here may be strong enough to mingle the two.", "Without the coupling, the conduction edge at Γ has three levels within 145 meV. With it, the second pair of levels there lies 88 meV higher than the first, and the third 147 meV higher. The closest fit to one threefold level has a split-off energy of 19 meV. That doesn't count as a value, since unrelated levels can fit so small an energy by chance.", "Spins at the valence edge: the band's two branches lie 20 meV apart. The edge lies 0.041 Å⁻¹ from Γ, where time reversal makes them meet, and 5.4 meV higher than the band there. Near Γ they part by 2αk, with a linear coefficient α of 0.23 eV Å across [0 0 1] and next to nothing along it. The spins turn the opposite way to k as k goes round the point, in Dresselhaus's pattern. Their component along any one axis makes up at most 50% of their squared length, with each direction of k weighted by its splitting squared. Rashba's pattern makes up 0% of the spins' squared length, with the same weights.", "Spins at the conduction edge: the band's two branches lie within 1 meV of each other. Near Γ they have no splitting that is linear in k, or one with a coefficient under 0.05 eV Å."]}, "run_times": {"this_property": ["r²SCAN single point, 2 runs (6 atoms): 8 s (75 k-points) and 15 s (192 k-points) on 4 vCPUs (Intel Xeon).", "r²SCAN single point with band energies, 2 runs (6 atoms, 75 k-points): 15 s (bands at 40 k-points) and 16 s (bands at 20 k-points) on 4 vCPUs (Intel Xeon).", "r²SCAN+SOC single point with band energies (6 atoms, 75 k-points, with a search for the band edges over many further k-points): 24 s on 16 vCPUs (Intel Xeon).", "Together these used 10 vCPU-minutes."]}}